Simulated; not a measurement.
{"formula": "Ba2Cu2PuSe5", "space_group": "C2/m", "property": "magnetic ordering temperature, exchange couplings and magnons", "method": {"name": "r²SCAN linear response, with a classical Monte Carlo", "program": "The DFT code and UppASD 6.0.2", "known_error": "Our tests had too few crystals with such spins to give its error."}, "notes": ["These values belong to the calculated collinear order, which may well not be the real one, and another order would have others.", "The spins are turned slightly, with all the electrons free to relax, and the energy is mapped on E = −Σ J e·e over pairs of unit vectors, so a positive J favours parallel spins.", "The response is on a k-mesh of 225 points, with 212 empty bands and a smearing of 0.1 eV.", "The Curie–Weiss temperature is much rougher than an ordering temperature, and can have the wrong sign where couplings compete.", "The remaining notes are on the crystal's structure and ground state.", "A partly filled 5f shell has several states in r²SCAN, and a calculation can end in one that is up to 0.1 eV per atom above the lowest, with another gap and another ranking of the magnetic orders.", "r²SCAN puts the filled 5f levels of plutonium too high and the empty ones too low, so the real gap may be much wider than r²SCAN's.", "r²SCAN+rVV10 can choose the wrong magnetic order, or give one to a crystal that really has none."], "caution": "Some of these results are doubtful; see the notes after them.", "structure": {"cell": {"a": 14.089, "b": 4.197, "c": 9.632, "beta": 115.74}, "sites": [["Ba", "4i", 0.1764, 0, 0.7002], ["Cu", "4i", 0.4491, 0, 0.7109], ["Pu", "2a", 0, 0, 0], ["Se", "2d", 0, 0.5, 0.5], ["Se", "4i", 0.1474, 0, 0.3122], ["Se", "4i", 0.3827, 0, 0.0635]], "relaxed_in": "r²SCAN+rVV10", "starting_structure": "a calculated one, made by putting other elements into a structure from the Materials Project or the Crystallography Open Database and relaxing it with the learned potential PET-OMat"}, "values": {"neel_temperature_K": null}, "ground_state": {"method": "r²SCAN+rVV10", "program": "dft", "energy_above_hull_meV_per_atom": 0, "magnetic_order": "antiferromagnetic"}, "notes_on_the_results": {"notes": ["Because of the f moments of Pu, none of the figures below is given as a value.", "In this calculation it is a metal, although the ground state has a gap, so what follows are a metal's couplings and may be far from the insulator's. Its spins are Pu 4.00 μB, with what they induce around them. Spin–orbit coupling is left out, and the functional describes the f moments of Pu badly, so what follows may be far from the truth.", "The chief couplings in meV, each with the first atom's number of such neighbours and how their spins lie: Pu–Pu +3.13 (2 at 4.20 Å, parallel), +0.14 (4 at 7.35 Å, opposed), −0.19 (4 at 9.37 Å, parallel), −0.54 (4 at 9.45 Å, opposed), +0.52 (2 at 9.63 Å, opposed), +0.39 (4 at 10.51 Å, opposed).", "All of one atom's couplings add up to: Pu +4.72 meV. In such a sum each counts as positive where it favours this order. The model fades them out between 7 and 14 Å, and each sum is of the faded ones, though the chief couplings are given whole. In the model, parallel spins lie 0.50 meV per spin below this order, with the structure held.", "Cooled in UppASD, the model ends in another collinear order, 2.3 meV per spin below this order. That gain is 49.0% of the cooled state's energy. In that state the Pu–Pu pairs at 9.63 Å that are opposed in this order have a mean cosine of +1.00, and the Pu–Pu pairs at 10.51 Å that are opposed in this order have a mean cosine of +1.00.", "In a classical Monte Carlo (UppASD) the cooled state orders at 24 K, against 36 K in mean field. That state isn't the collinear order that was calculated. Couplings from small turns may not hold so far from the calculated order, so they suggest only that turning some spins would lower it. The order's stiffness depends on distant couplings, which fade out of the model between 7 and 14 Å, so the Monte Carlo's figure is rough. The Curie–Weiss temperature is +22 K.", "The remaining notes are on the crystal's structure and ground state.", "The ground state's moments on plutonium are the spins alone, without the orbital moments that spin–orbit coupling brings. The real moments on plutonium, and their order, may be quite different, or they may vanish."]}, "run_times": {"this_property": ["r²SCAN single point (20 atoms, 40 k-points, spin-polarised, light settings): 44 s on 16 vCPUs (Intel Xeon).", "r²SCAN single point with exchange couplings (20 atoms, 225 k-points, spin-polarised): 42 min on 32 vCPUs (Intel Xeon).", "UppASD, classical Heisenberg Monte Carlo temperature scan with the model's ground state (2 spins and 46 couplings per cell, supercells of some thousands of spins): 24 s on 16 vCPUs (AMD EPYC).", "Together these used 23 vCPU-hours."]}}